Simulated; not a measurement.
{"title": "Dissociative adsorption, on bare Si(100), with buckled dimers (p(2×2)): N₂H₄ dissociates at a bond to H", "sort": "dissociative adsorption", "process": "Steps of this sort occur in chemical vapour and atomic layer deposition. These molecules and this surface are one of many combinations that were calculated for comparison, and need not be a working process.", "equation": "N₂H₄ → NHNH₂* + H*", "notation": "A star marks what is bound to the surface.", "surface": "bare Si(100), with buckled dimers (p(2×2))", "molecules": ["N₂H₄, hydrazine"], "series": [{"series": "on several surfaces: N₂H₄ dissociates at a bond to H", "what_changes": "the surface", "here": "bare Si(100), with buckled dimers (p(2×2))"}, {"series": "on bare Si(100), with buckled dimers (p(2×2)): HY dissociates at a bond to H", "what_changes": "the molecule HY", "here": "N₂H₄"}], "method": {"slab": "The slab was cut from the bulk crystal, with 7 atomic layers and an H-capped back. The lowest 2 layers and their H are held. The cell has r²SCAN+rVV10's own lattice constants. The p(2×2) buckling stands in for the real face's closely related c(4×2). For this record DFT relaxed all but the 32 held atoms of the slab's 72 (Si₅₆H₁₆), in a periodic cell of 10.87 by 10.87 Å at 90° (1.18 nm²) that is 25 Å high. Any DFT that went into making the slab beforehand, as for its lattice constants, was done in our DFT code, another plane-wave PAW code.", "dft": "Plane-wave PAW DFT in VASP 6.6.1, with a cutoff of 500 eV, a 2×2 mesh of k-points shifted from Γ by 0.5 and 0.5 of a step, Gaussian smearing of 0.01 eV and a dipole correction. Each gas is one molecule in a box, at the same cutoff. The PAW datasets are VASP's H_GW, N_GW_new and Si, whose projectors are applied in real space on slabs. Structures were converged on r²SCAN+rVV10's own forces, to 0.03 eV/Å unless a doubt says otherwise, by our optimiser, in which a learned potential only chooses the next point. Each energy is then a single point from a fresh start, with its total moment held at a whole number. Where a closed shell on a slab had orbitals that polarise easily, or a narrow gap, a start with opposed moments was tried too, and a triplet if that won, if the gap was narrow or, in r²SCAN+rVV10, if one atom had filled and empty levels close together. A molecule with a small gap was tried at other total moments. Other methods began from r²SCAN+rVV10's moments, and on a slab kept an open shell's total. The lowest state is given, and that search can miss a lower one. The values in HSE06-D3(BJ), rev-vdW-DF2 and RPBE are such single points on r²SCAN+rVV10's structures, and not those methods' own minima or saddles. RPBE has no dispersion term, so can put a state that dispersion binds, as it does a large adsorbed molecule, far too high. Short launches in RPBE start each run, seed its spins, and print the charges of r²SCAN+rVV10's orbitals, which they then hold still. Their energies and forces, of which VASP can warn, aren't used.", "search": "Paths were searched with the potential PET-MAD (PET-MAD-S 1.6, learned from r²SCAN without spin), with D3(BJ) added. From 4 choices of reacting atoms it relaxed 202 poses with the bonds half made, tried to climb from 32 of them to saddles, and drove the bonds from 20 other starts, and found 48 paths, repeats included. The choices were of these sorts: with the molecule's H brought to a Si atom bonded to three Si, and its N to a Si atom bonded to three Si, across the bond between those; with the molecule's H brought to a Si atom bonded to three Si, and its N to a Si atom bonded to three Si. A second learned potential made 160 further searches for saddles and relaxed 200 poses of the adsorbed gas. The path that is given began as the second potential's proposal. 8 of the lowest paths were then tried in DFT. The record gives one that runs downhill from the gas if there is one, and otherwise the lowest, preferring those without side reactions. Each saddle has a negative curvature in DFT, and was followed down on both sides. A lower path, or another reaction altogether, may exist. Any barrier between the gas and the path's start wasn't searched for in DFT.", "zero_point_terms": "They are harmonic, from the vibrations of 13 atoms at and around the reacting bonds, with all the others held. Each is for r²SCAN+rVV10's own states, and needn't suit a method whose value is between others. DFT's are from central differences of 0.03 Å, which soften the turning of an X–H, so that a free H₂'s or HF's reads up to about 200i cm⁻¹. "}, "known_errors": ["This sort of step missed our check against measurements. Against 2 measured activation energies of water's and methanol's sticking on Si(001), with zero-point terms added, r²SCAN+rVV10 was off by 0.45 eV on average (123% of their mean size), and too low in each. On the same structures the error was 0.27 eV (74%) in HSE06-D3(BJ), 0.33 eV (92%) in rev-vdW-DF2, 0.15 eV (40%) in RPBE. An apparent activation energy of sticking is only a rough measure of the saddle's energy from the gas. No precursor was checked. These checks, and any counts of repeated searches, are from calculations in our DFT code, another code. On our DFT code's structures for 81 cases, VASP's barriers and energies differed from that code's by a mean 0.016 eV in r²SCAN+rVV10 (1.4% of their mean size), by 0.009 eV or less in HSE06-D3(BJ) and RPBE (under 1%), and by 0.031 eV in rev-vdW-DF2 (3%). In the 38 quickest of 64 cases that were repeated whole, r²SCAN+rVV10's values differed by a median 0.013 eV (1%). But three of those searches ended with another path or site, and had values up to fourfold, or 1.5 eV, apart.", "In 97 random steps of this kind, searched with one potential, a second search with twice the tries found a path more than 0.1 eV lower, or one with no barrier, in 16, where barriers averaged 0.9 eV. Three slower ones hadn't ended, and neither search can find a mechanism that wasn't among its routes.", "In our DFT code, a finer k-mesh moved barriers and reaction energies by under 0.01 eV on average (under 1%), and by 0.17 eV at most.", "Energies are electronic ones, extrapolated to no smearing, with no zero-point, thermal or entropy terms and no spin–orbit coupling. They hold for this slab and coverage, and the slab's size wasn't varied for this case."], "reacting_bonds": {"site_and_mechanism": "with the molecule's H brought to a Si atom bonded to three Si, and its N to a Si atom bonded to three Si", "bonds_to_form": ["H75–Si50", "N73–Si49"], "bonds_to_break": ["H75–N73"]}, "outcome": "One saddle was found on the path.", "values": [{"quantity": "barrier", "definition": "The energy of the saddle less that of the path's start.", "eV": {"r²SCAN+rVV10": 0.82, "HSE06-D3(BJ)": 1.0, "rev-vdW-DF2": 0.74, "RPBE": 0.83}, "agreement": "The slab's 3 methods with dispersion span 0.26 eV, or 32% of r²SCAN+rVV10's value.", "zero_point_term_to_add_eV": {"r²SCAN+rVV10": -0.2}}, {"quantity": "saddle's energy from the gas", "definition": "The energy of the saddle less that of the reactants apart. It's negative where the saddle lies below the gas's level.", "eV": {"r²SCAN+rVV10": -1.06, "HSE06-D3(BJ)": -0.85, "rev-vdW-DF2": -0.94, "RPBE": -0.26}, "agreement": "The slab's 3 methods with dispersion agree on the sign, and span 0.21 eV, or 20% of r²SCAN+rVV10's value. RPBE, without dispersion, has the same sign as r²SCAN+rVV10.", "zero_point_term_to_add_eV": {"r²SCAN+rVV10": -0.1}}, {"quantity": "reverse barrier", "definition": "The energy of the saddle less that of the path's end.", "eV": {"r²SCAN+rVV10": 1.17, "HSE06-D3(BJ)": 1.21, "rev-vdW-DF2": 1.05, "RPBE": 1.16}, "agreement": "The slab's 3 methods with dispersion span 0.16 eV, or 14% of r²SCAN+rVV10's value.", "zero_point_term_to_add_eV": {"r²SCAN+rVV10": -0.04}}, {"quantity": "adsorption energy", "definition": "The energy of the path's start less that of the reactants apart. It's negative where the gas binds. In that state Si49–N73 formed already, though none of the step's bonds has parted. Only places near the reacting sites were searched.", "eV": {"r²SCAN+rVV10": -1.88, "HSE06-D3(BJ)": -1.84, "rev-vdW-DF2": -1.69, "RPBE": -1.09}, "agreement": "The slab's 3 methods with dispersion agree on the sign, and span 0.19 eV, or 10% of r²SCAN+rVV10's value. RPBE, without dispersion, has the same sign as r²SCAN+rVV10.", "zero_point_term_to_add_eV": {"r²SCAN+rVV10": 0.1}}, {"quantity": "reaction energy", "definition": "The energy of the path's end less that of the reactants apart. It's negative where the step releases energy. The product is the minimum in which this path ends, and may not be the lowest.", "eV": {"r²SCAN+rVV10": -2.24, "HSE06-D3(BJ)": -2.06, "rev-vdW-DF2": -1.99, "RPBE": -1.42}, "agreement": "The slab's 3 methods with dispersion agree on the sign, and span 0.25 eV, or 11% of r²SCAN+rVV10's value. RPBE, without dispersion, has the same sign as r²SCAN+rVV10.", "zero_point_term_to_add_eV": {"r²SCAN+rVV10": -0.05}}, {"quantity": "reaction energy to the lowest product found", "definition": "The same equation's energy, to the lowest product of a separate search over sites and conformers, which a learned potential proposed and DFT relaxed. No path to that product was calculated. This case's series take this value. Its route or site, before it relaxed: with the molecule's H brought to a Si atom bonded to three Si, and its N to a Si atom bonded to three Si. In it Si49 is bonded to H75, Si48, Si41 and Si52; Si56 is bonded to N73, Si51, Si47 and Si48; N73 is bonded to H76, N74 and Si56; H75 is bonded to Si49.", "eV": {"r²SCAN+rVV10": -2.78, "HSE06-D3(BJ)": -2.65, "rev-vdW-DF2": -2.5, "RPBE": -1.83}, "agreement": "The slab's 3 methods with dispersion agree on the sign, and span 0.28 eV, or 10% of r²SCAN+rVV10's value. RPBE, without dispersion, has the same sign as r²SCAN+rVV10."}], "rate_constants": {"about": "log₁₀ of rates in s⁻¹ over one saddle at one site, by harmonic transition-state theory. Each takes its method's energies, and r²SCAN+rVV10's quantum vibrations of the atoms that the zero-point terms cover, with those under 50 cm⁻¹ raised to that. The spread is that of the methods with dispersion. It isn't the whole error, since tunnelling, other paths, anharmonic motion and the other atoms' entropy are left out. None is given where a barrier is too low for the theory, or from a molecule that the method binds by under 3kT. They haven't been checked against measurements, and aren't rates of growth or etching.", "tables": [{"of": "From the path's start over the saddle. The molecule can desorb instead, so this doesn't rank gases by how readily they react.", "rates": [{"celsius": 100, "log10_per_second": {"r²SCAN+rVV10": 3.8, "HSE06-D3(BJ)": 1.5, "rev-vdW-DF2": 4.9, "RPBE": 3.7}, "spread_in_decades": 3.4}, {"celsius": 200, "log10_per_second": {"r²SCAN+rVV10": 5.7, "HSE06-D3(BJ)": 3.8, "rev-vdW-DF2": 6.5, "RPBE": 5.6}, "spread_in_decades": 2.7}, {"celsius": 300, "log10_per_second": {"r²SCAN+rVV10": 6.9, "HSE06-D3(BJ)": 5.3, "rev-vdW-DF2": 7.6, "RPBE": 6.8}, "spread_in_decades": 2.3}, {"celsius": 400, "log10_per_second": {"r²SCAN+rVV10": 7.7, "HSE06-D3(BJ)": 6.4, "rev-vdW-DF2": 8.3, "RPBE": 7.7}, "spread_in_decades": 1.9}]}, {"of": "Backwards from the path's end over the saddle.", "rates": [{"celsius": 100, "log10_per_second": {"r²SCAN+rVV10": -3.0, "HSE06-D3(BJ)": -3.5, "rev-vdW-DF2": -1.3, "RPBE": -2.7}, "spread_in_decades": 2.2}, {"celsius": 200, "log10_per_second": {"r²SCAN+rVV10": 0.3, "HSE06-D3(BJ)": -0.1, "rev-vdW-DF2": 1.6, "RPBE": 0.4}, "spread_in_decades": 1.7}, {"celsius": 300, "log10_per_second": {"r²SCAN+rVV10": 2.4, "HSE06-D3(BJ)": 2.0, "rev-vdW-DF2": 3.5, "RPBE": 2.5}, "spread_in_decades": 1.5}, {"celsius": 400, "log10_per_second": {"r²SCAN+rVV10": 3.9, "HSE06-D3(BJ)": 3.6, "rev-vdW-DF2": 4.8, "RPBE": 4.0}, "spread_in_decades": 1.2}]}]}, "notes": ["HSE06-D3(BJ)'s exact exchange is on VASP's coarser grid (PRECFOCK = Fast). "], "states": {"about": "All of these are r²SCAN+rVV10's, unless a key names another method. An atom's number is its place in the cell, and a bonded neighbour is any atom within about 1.3 times the sum of the covalent radii, which at a saddle can be a mere contact. Energies count from the surface before the step, with any arriving gas far away. An imaginary wavenumber is from DFT's curvature along a direction that the optimiser's model gave, so its size is roughly a lower limit. Stiff vibrations are the harmonic ones above 1300 cm⁻¹, of the atoms around the reacting bonds alone. A slab's gap and edges are those of the whole thin slab at its k-points, surface states and underside included, so they aren't the material's own. Those points omit Γ, so they can overstate even the slab's gap, and serve only to compare states. Where a molecule has no bound empty level, its LUMO is a state of its box. The dipole is the whole cell's, and is positive where its positive end is on top. Bader's charges are left out where their basins were doubtful, and on a slab with covalent bonds between like atoms, where their signs can mislead. Hirshfeld's are on another scale, and are usually several times smaller. ", "in_order": [{"state": "the surface before the step", "is": "a minimum", "bonded_neighbours_Å": {"Si49": "Si48 2.33, Si41 2.33, Si52 2.34", "Si50": "Si53 2.34, Si42 2.38, Si41 2.38"}, "hirshfeld_charges_e": {"Si49": 0.1, "Si50": -0.08}, "gap_eV": {"r²SCAN+rVV10": 0.44, "HSE06-D3(BJ)": 0.8}, "band_edges_from_the_vacuum_eV": {"r²SCAN+rVV10": {"highest_filled": -5.35, "lowest_empty": -4.91}, "HSE06-D3(BJ)": {"highest_filled": -5.51, "lowest_empty": -4.71}}, "dipole_e_Å": -0.23}, {"state": "the arriving gas", "is": "a molecule of N₂H₄", "lengths_Å": {"H75–N73": 1.02}, "stiff_vibrations_per_cm": [1328, 1666, 1680, 3418, 3430, 3524, 3530], "bonded_neighbours_Å": {"N73": "H76 1.01, H75 1.02, N74 1.43", "H75": "N73 1.02"}, "hirshfeld_charges_e": {"N73": -0.2, "H75": 0.1}, "homo_lumo_gap_eV": {"r²SCAN+rVV10": 5.76, "HSE06-D3(BJ)": 6.31}}, {"state": "the path's start", "is": "a minimum", "energy_eV": -1.88, "lengths_Å": {"H75–Si50": 3.44, "N73–Si49": 1.93, "H75–N73": 1.02}, "stiff_vibrations_per_cm": [1447, 1587, 1635, 3363, 3389, 3423, 3467], "bonded_neighbours_Å": {"Si49": "N73 1.93, Si48 2.36, Si41 2.36, Si52 2.41", "Si50": "Si53 2.34, Si42 2.38, Si41 2.39", "N73": "H76 1.02, H75 1.02, N74 1.46, Si49 1.93", "H75": "N73 1.02"}, "hirshfeld_charges_e": {"Si49": 0.09, "Si50": -0.13, "N73": -0.05, "H75": 0.15}, "gap_eV": {"r²SCAN+rVV10": 0.57, "HSE06-D3(BJ)": 0.93}, "dipole_e_Å": 0.14}, {"state": "the saddle", "is": "a saddle", "energy_eV": -1.06, "lengths_Å": {"H75–Si50": 1.75, "N73–Si49": 1.83, "H75–N73": 1.5}, "angles_deg": {"N73–H75–Si50": 147, "H75–N73–Si49": 102}, "imaginary_wavenumber_per_cm": 1180, "stiff_vibrations_per_cm": [1310, 1354, 1642, 3362, 3452, 3459], "bonded_neighbours_Å": {"Si49": "N73 1.83, Si41 2.35, Si48 2.41, Si52 2.42", "Si50": "H75 1.75, Si53 2.36, Si41 2.37, Si42 2.39", "N73": "H76 1.02, N74 1.44, Si49 1.83", "H75": "Si50 1.75"}, "hirshfeld_charges_e": {"Si49": 0.11, "Si50": -0.03, "N73": -0.11, "H75": 0.0}, "gap_eV": {"r²SCAN+rVV10": 0.46, "HSE06-D3(BJ)": 0.8}, "dipole_e_Å": -0.05}, {"state": "the path's end", "is": "a minimum", "energy_eV": -2.24, "lengths_Å": {"H75–Si50": 1.49, "N73–Si49": 1.73, "H75–N73": 3.86}, "stiff_vibrations_per_cm": [1379, 1647, 2172, 3373, 3465, 3551], "bonded_neighbours_Å": {"Si49": "N73 1.73, Si41 2.38, Si48 2.38, Si52 2.43", "Si50": "H75 1.49, Si41 2.35, Si42 2.35, Si53 2.38", "N73": "H76 1.01, N74 1.42, Si49 1.73", "H75": "Si50 1.49"}, "hirshfeld_charges_e": {"Si49": 0.13, "Si50": 0.08, "N73": -0.2, "H75": -0.06}, "gap_eV": {"r²SCAN+rVV10": 0.41, "HSE06-D3(BJ)": 0.71}, "dipole_e_Å": -0.18}]}, "structures": {"about": "Positions in Å of the reacting groups and the atoms that hold them, with the vacuum along +z. The slab is periodic in its plane, so two bonded atoms may be printed a cell apart. The minima and saddles are r²SCAN+rVV10's.", "the path's start": "Si41 4.22 6.75 13.72; Si42 6.78 9.36 13.77; Si48 1.40 3.94 13.73; Si49 3.34 4.82 14.74; Si50 5.86 7.68 15.19; Si52 5.00 3.16 15.23; Si53 7.44 6.12 14.47; N73 2.85 5.36 16.53; N74 1.79 6.34 16.74; H75 3.69 5.73 17.00; H76 2.59 4.53 17.07; H77 0.97 5.97 16.25; H78 2.07 7.16 16.20", "the saddle": "Si41 4.19 6.71 13.51; Si42 6.74 9.39 13.83; Si48 1.45 4.02 13.87; Si49 3.43 4.95 14.87; Si50 5.77 7.56 15.04; Si52 5.05 3.18 15.24; Si53 7.49 6.05 14.46; N73 3.51 5.91 16.42; N74 2.53 6.94 16.68; H75 4.72 6.78 16.20; H76 3.67 5.40 17.28; H77 1.68 6.73 16.17; H78 2.90 7.81 16.29", "the path's end": "Si41 4.09 6.70 13.76; Si42 6.82 9.45 13.69; Si48 1.44 3.97 13.77; Si49 3.28 4.85 15.01; Si50 5.91 7.65 14.90; Si52 4.98 3.13 15.20; Si53 7.56 5.98 14.50; N73 2.87 5.34 16.61; N74 1.81 6.24 16.90; H75 5.71 7.94 16.35; H76 3.11 4.79 17.42; H77 0.96 5.97 16.40; H78 2.06 7.17 16.58"}, "run_times": ["search for the step's paths with the learned potential PET-MAD and D3(BJ) (78 atoms): 2,503 s on 16 vCPUs (AMD EPYC).", "first guesses at the step's saddles with the learned potential PET-MAD and D3(BJ) (78 atoms): 232 s on 16 vCPUs (AMD EPYC).", "searches for saddles and their ends with a learned potential, and not DFT, 3 runs (78 atoms): 11 to 221 s each on one shared H100.", "turning groups about their bonds, with no energies: 2 s on 4 vCPUs (Intel Xeon).", "relaxations with a learned potential, and not DFT, 2 runs (78 atoms): 35 to 44 s each on one shared H100.", "checks of the proposed structures with the learned potential PET-MAD and D3(BJ), 2 runs (78 atoms): 27 to 103 s each on 8 vCPUs (AMD EPYC, Intel Xeon).", "r²SCAN+rVV10 relaxation in VASP, with the learned potential PET-MAD choosing the steps, 9 runs (72 to 78 atoms): 271 to 1,487 s each on 32 vCPUs (AMD EPYC).", "r²SCAN+rVV10 single point in VASP, after a rough start in RPBE, 12 runs (72 to 78 atoms): 393 to 1,489 s each on 32 vCPUs (AMD EPYC, Intel Xeon).", "r²SCAN+rVV10 relaxation of a molecule in VASP, with the learned potential PET-MAD choosing the steps (6 atoms): 188 s on 8 vCPUs (AMD EPYC).", "r²SCAN+rVV10 single point of a molecule in VASP, after a rough start in RPBE (6 atoms): 118 s on 8 vCPUs (AMD EPYC).", "r²SCAN+rVV10 search for saddles and their ends in VASP, with the learned potential PET-MAD choosing the steps (78 atoms): 10,647 s on 32 vCPUs (AMD EPYC).", "search for the lowest product with the learned potential PET-MAD and D3(BJ) (78 atoms): 322 s on 16 vCPUs (AMD EPYC).", "rev-vdW-DF2 single point in VASP, after a rough start in RPBE, 5 runs (72 to 78 atoms): 209 to 1,216 s each on 16 vCPUs (AMD EPYC, Intel Xeon).", "RPBE single point in VASP, after a rough start in RPBE, 5 runs (72 to 78 atoms): 274 to 1,101 s each on 16 vCPUs (AMD EPYC, Intel Xeon).", "HSE06-D3(BJ) single point in VASP, after a rough start in RPBE, 5 runs (72 to 78 atoms): 641 to 2,042 s each on 32 vCPUs (AMD EPYC, Intel Xeon).", "rev-vdW-DF2 single point of a molecule in VASP, after a rough start in RPBE (6 atoms): 43 s on 8 vCPUs (AMD EPYC).", "RPBE single point of a molecule in VASP, after a rough start in RPBE (6 atoms): 24 s on 8 vCPUs (AMD EPYC).", "HSE06-D3(BJ) single point of a molecule in VASP, after a rough start in RPBE (6 atoms): 35 s on 8 vCPUs (AMD EPYC).", "r²SCAN+rVV10 force constants by finite differences in VASP, 4 runs (72 to 78 atoms): 3,408 to 6,012 s each on 32 vCPUs (AMD EPYC, Intel Xeon).", "r²SCAN+rVV10 force constants by finite differences in VASP (6 atoms): 969 s on 8 vCPUs (AMD EPYC)."]}